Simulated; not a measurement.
{"formula": "Sc7SiS5", "space_group": "Cmcm", "property": "vacancy", "of": {"defect": "Sc vacancy", "site": ["Sc", "8f", 0, 0.3616, 0.5372], "charge": 0}, "method": {"name": "r²SCAN supercell, relaxed in a fixed cell", "program": "dft", "known_error": "In 25 pure metals the vacancy's energy was 0.3 eV from the measured one on average and up to 1.1 eV off; no alloy or metallic compound was checked, and of magnetic compounds only two oxides, whose O vacancies were 0.3 and 0.9 eV too high."}, "notes": ["It is in a supercell of 78 atoms that repeats every 8.2 Å.", "An element's sites are numbered in the order in which the structure lists them."], "caution": "Some of these results are doubtful; see the notes after them.", "structure": {"cell": {"a": 3.694, "b": 12.069, "c": 21.541}, "sites": [["Sc", "4c", 0, 0.4659, 0.25], ["Sc", "8f", 0, 0.0952, 0.6174], ["Sc", "8f", 0, 0.1854, 0.1787], ["Sc", "8f", 0, 0.3616, 0.5372], ["Si", "4c", 0, 0.8052, 0.25], ["S", "4a", 0, 0, 0], ["S", "8f", 0, 0.2752, 0.0725], ["S", "8f", 0, 0.4521, 0.6432]], "relaxed_in": "r²SCAN", "starting_structure": "a calculated one from the Alexandria database"}, "values": {"formation_energy_with_its_atom_put_in_its_element_eV": 1.35, "the_same_with_no_atom_moved_eV": 1.5, "element_as": "hcp Sc (space group P6_3/mmc, ferromagnetic in r²SCAN, unlike the real metal; the moments lower that metal by about 40 meV per Sc atom)", "change_of_net_moment_muB": 0.0}, "ground_state": {"method": "r²SCAN", "program": "dft", "energy_above_hull_meV_per_atom": 15, "magnetic_order": "none"}, "notes_on_the_results": {"notes": ["Of the sites that DFT relaxed, the cheapest is Sc4.", "Relaxing moves the nearest atoms: 6 S by between 0.07 Å inwards and 0.04 Å outwards.", "A learned potential (PET-OMat) gave DFT its first guesses, and found no other low minimum by pushing the atoms around this vacancy. Also relaxed: Sc2, 0.04 eV higher (its largest move is Si's 0.26 Å); Sc3, 0.65 eV higher (its largest move is Si's 0.10 Å); Sc1, 1.10 eV higher (its largest move is S's 0.09 Å). Part of that comparison is only on the relaxation's coarser k-points.", "The crystal lies above a mixture that has elemental Sc, so Sc's chemical potential in it may be above the element's, which would raise the energy by as much."]}, "run_times": {"this_property": ["The learned potential PET-OMat, relaxations of a supercell with a vacancy (77 atoms, 4 defect positions): 61 s on 16 vCPUs (AMD EPYC).", "r²SCAN relaxation in a fixed cell, 7 runs (16 k-points): from 50 s (77 atoms, 4 steps) to 4.2 min (77 atoms, spin-polarised, 2 steps) on 16 vCPUs (AMD EPYC), summing to 11 min.", "r²SCAN single point, 17 runs: from 32 s (77 atoms, 16 k-points) to 17 min (77 atoms, 96 k-points, spin-polarised) on 16 vCPUs (AMD EPYC), summing to 76 min.", "r²SCAN single point (26 atoms, 48 k-points): 13 s on 4 vCPUs (Intel Xeon 6975P-C).", "Together these used 24 vCPU-hours.", "Its runs, timed or not, include those on the perfect crystal, but not any shared ones behind its element's energy."]}}